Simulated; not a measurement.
{"formula": "Ba3CaAm2O9", "space_group": "P-3m1", "property": "band gap", "method": {"name": "HSE06, without phonons or spin–orbit coupling", "program": "our DFT code", "known_error": "We have no test on such magnets, and in our tests on four magnetic dioxides of actinides HSE06 missed the measured gap by 0.3 eV on average."}, "notes": ["With americium this gap may depend on the code: in our one test, of its diiodide, VASP's was 0.4 eV narrower than our DFT code's.", "Spin–orbit coupling, which is left out, splits a partly filled f shell, and may change this gap markedly.", "The remaining notes are on the crystal's structure and ground state.", "Nearly all the compounds of Am from which the hull is built are copies of like elements' compounds, so a missing competing phase is likelier than usual.", "A partly filled 5f shell has several states in r²SCAN, and a calculation can end in one that is up to 0.1 eV per atom above the lowest, with another gap and another ranking of the magnetic orders. In our tests against measurement, r²SCAN bound trivalent americium too weakly, by about 0.8 eV for each Am atom, and tetravalent by 0.4. So it can make americium divalent where it really isn't.", "r²SCAN puts the filled 5f levels of americium too high and the empty ones too low, so the real gap may be much wider than r²SCAN's, as it was by 1.5 to 2 eV in our tests of three dioxides.", "r²SCAN can choose the wrong magnetic order, or give one to a crystal that really has none."], "caution": "The crystal's structure or ground state is in some doubt; see the notes after the results.", "structure": {"cell": {"a": 6.12, "c": 7.518}, "sites": [["Ba", "1a", 0, 0, 0], ["Ba", "2d", "1/3", "2/3", 0.3481], ["Ca", "1b", 0, 0, 0.5], ["Am", "2d", "1/3", "2/3", 0.8343], ["O", "3e", 0.5, 0, 0], ["O", "6i", 0.1745, 0.8255, 0.6751]], "relaxed_in": "r²SCAN", "starting_structure": "a guess, made by putting other elements into another crystal's structure, with its cell estimated from like compounds, by learned potentials and a fit to DFT's volumes"}, "values": {"band_gap_eV": 3.05, "gap_type": "indirect, but nearly direct", "valence_top_at": "Γ", "conduction_bottom_at": "A", "least_direct_gap_eV": 3.06, "least_direct_gap_at": "Γ", "band_gap_with_spin_orbit_eV": null}, "ground_state": {"method": "r²SCAN", "program": "our DFT code", "energy_above_hull_meV_per_atom": 0, "band_gap_eV": 1.53, "band_gap_with_spin_orbit_eV": 1.25, "magnetic_order": "antiferromagnetic"}, "notes_on_the_results": {"notes": ["HSE06 with spin–orbit coupling isn't set up here for magnets. The change that the coupling makes in r²SCAN would leave a gap of 2.78 eV, but what it does to this partly filled shell there needn't hold in HSE06.", "The remaining notes are on the crystal's structure and ground state.", "The ground state's moments on americium are the spins alone, without the orbital moments that spin–orbit coupling brings. The real moments on americium, and their order, may be quite different, or they may vanish."]}, "run_times": {"this_property": ["Our DFT code, HSE06 single point with band energies, 2 runs (15 atoms, 36 k-points, bands at 3 k-points, spin-polarised): 4.2 to 5.3 min each on 16 vCPUs (Intel Xeon).", "Our DFT code, PBEsol+U single point, 2 runs (15 atoms, 18 k-points, spin-polarised): 16 to 24 s each on 4 vCPUs (Intel Xeon).", "Our DFT code, PBEsol+U search for the lowest filling of the orbitals (15 atoms, 18 k-points, spin-polarised, light settings): 13 s on 4 vCPUs (Intel Xeon).", "Together these used 2.6 vCPU-hours."]}}